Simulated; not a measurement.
{"formula": "Ba2Pd4InSn", "space_group": "P-3m1", "property": "relaxed structure and formation energy", "method": {"name": "r²SCAN", "program": "dft", "known_error": "On alloys and other crystals with few anions or none in our tests, it missed measured formation enthalpies by 0.05 eV per atom and volumes by 1.5% on average. Its competing phases and elements may have used any of our builds. Put on one zero, their energies agreed within 0.13 meV per atom in nine of ten, but about one magnetic run in fifty ended in another state."}, "notes": ["A learned potential took the relaxation's first steps, and DFT finished it. No distortion of lower symmetry was looked for, except any that an order of spins or orbitals brings, so the crystal may be unstable against one.", "The values with spin–orbit coupling rest on a further run, with no atom moved. All the others leave it out.", "The hull is built from a list of measured and predicted phases of these elements, in the same method. Most of those were relaxed by a learned potential and then loosely by DFT, which in a few left the potential's cell as it was.", "In our tests the cohesive energies of 22 transition metals missed by 0.4 eV per atom on average, and a compound carries its elements' errors in proportion.", "The states at the Fermi level are averaged over about 0.1 eV.", "A label such as Pd1 counts that element's sites, in the structure's order.", "Our list of phases has no other structure of this formula, so none was compared.", "r²SCAN puts grey tin, the reference for Sn, about 0.1 eV per atom too far below white tin, the metal (against the real difference in Mehl et al., arXiv:2010.07168). So a metal's formation energy can be about 0.1 eV too high for each Sn atom, as our fit to measured intermetallics also finds, with a wide scatter. That changes its energy above the hull only where elemental Sn is a competing phase."], "structure": {"cell": {"a": 4.655, "c": 11.088}, "sites": [["Ba", "2d", "1/3", "2/3", 0.2533], ["Pd", "2d", "1/3", "2/3", 0.5432], ["Pd", "2d", "1/3", "2/3", 0.9609], ["In", "1a", 0, 0, 0], ["Sn", "1b", 0, 0, 0.5]], "relaxed_in": "r²SCAN", "before_relaxation": {"source": "a calculated one from the Open Quantum Materials Database", "space_group": "P-3m1", "cell": {"a": 4.677, "c": 11.119}, "sites": [["Ba", "2d", "1/3", "2/3", 0.2502], ["Pd", "2d", "1/3", "2/3", 0.5443], ["Pd", "2d", "1/3", "2/3", 0.9557], ["In", "1a", 0, 0, 0], ["Sn", "1b", 0, 0, 0.5]]}}, "values": {"formation_energy_eV_per_atom": -0.711, "energy_above_hull_meV_per_atom": 20, "cohesive_energy_eV_per_atom": 3.98, "band_gap_eV": 0.0, "states_at_fermi_level_per_eV_per_atom": 0.46, "unenhanced_sommerfeld_coefficient_mJ_per_K2_per_mol_of_atoms": 1.08, "density_g_per_cm3": 7.45, "volume_Å3_per_atom": 26.01, "magnetic_order": "none", "formation_energy_with_spin_orbit_eV_per_atom": -0.709, "band_gap_with_spin_orbit_eV": 0.0, "states_at_fermi_level_with_spin_orbit_per_eV_per_atom": 0.46, "dimensions_of_bonding": 3, "is_polar": false, "nearest_neighbours_Å": {"Pd–In": 2.72, "Pd–Sn": 2.73, "Ba–Pd": 3.21}, "neighbours": {"Ba": "8 Pd at 3.21 to 3.59 Å, 3 Sn at 3.83 Å and 3 In at 3.89 Å", "Pd1": "3 Sn at 2.73 Å, 3 Pd at 2.85 Å and 4 Ba (1 at 3.21 and 3 at 3.51 Å)", "Pd2": "3 In at 2.72 Å, 3 Pd at 2.82 Å and 4 Ba (1 at 3.24 and 3 at 3.59 Å)", "In": "6 Pd at 2.72 Å and 6 Ba at 3.89 Å [distorted icosahedron]", "Sn": "6 Pd at 2.73 Å and 6 Ba at 3.83 Å [distorted icosahedron]"}, "lowest_mixture_of_other_formulas": [{"formula": "BaPd3In2", "space_group": "P6mm", "share_of_atoms": 0.375, "formation_energy_eV_per_atom": -0.707, "structure_is_from": "our own calculations"}, {"formula": "BaPd2Sn", "space_group": "Pmmn", "share_of_atoms": 0.25, "formation_energy_eV_per_atom": -0.755, "structure_is_from": "Alexandria"}, {"formula": "BaPd2", "space_group": "Fd-3m", "share_of_atoms": 0.188, "formation_energy_eV_per_atom": -0.648, "structure_is_from": "the Materials Project"}, {"formula": "BaPdSn", "space_group": "P2_1/c", "share_of_atoms": 0.188, "formation_energy_eV_per_atom": -0.83, "structure_is_from": "OQMD"}], "energy_above_that_mixture_meV_per_atom": 20}, "notes_on_the_results": {"notes": ["The formation energy is relative to bcc Ba, fcc Pd (ferromagnetic in r²SCAN, unlike the real metal; the moments lower that metal by about 10 meV per Pd atom), tetragonal In and grey Sn.", "No lower state came from starting with parallel or opposed spins."]}, "run_times": {"relaxation_and_ground_state": ["The learned potential PET-MAD, first guess at the structure, which DFT may not use (8 atoms): 14 s on 4 vCPUs (AMD EPYC).", "r²SCAN single point, 11 runs (8 atoms): from 8 s (243 k-points, light settings) to 21 s (243 k-points, spin-polarised, light settings) on 4 vCPUs (AMD EPYC), summing to 2.8 min.", "r²SCAN relaxation, 2 runs (8 atoms, 5 steps): 7 s (243 k-points) and 12 s (540 k-points) on 16 vCPUs (AMD EPYC).", "r²SCAN single point with band energies (8 atoms, 243 k-points, bands at 139 k-points): 11 s on 16 vCPUs (AMD EPYC).", "r²SCAN single point with density of states (8 atoms, 144 k-points, 1,152-point k-mesh for the density of states): 15 s on 16 vCPUs (AMD EPYC).", "r²SCAN+SOC single point with density of states (8 atoms, 144 k-points, 1,152-point k-mesh for the density of states): 30 s on 16 vCPUs (AMD EPYC).", "Together these used 32 vCPU-minutes."]}}